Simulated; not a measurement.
{"fragment": "SiHCl3", "formula": "SiHCl3", "covered_by": "C6H6*, 3 in the cell, or 1.8 a nm²", "abbreviations": {"C6H6": "benzene, C6H6"}, "face": "tetragonal MoSi₂(112)", "about": "Part of a network of reactions for the thermal atomic layer deposition of MoSi2 on itself. The slab was cut from the crystal at rev-vdW-DF2's lattice (a = 3.215, c = 7.867 Å), and is 8.3 Å thick, with its lowest 57% of atoms held and Si outermost. In rev-vdW-DF2 it had the lowest surface energy of 19 endings of 9 low-index faces that aren't polar, each in its smallest cell, at chemical potentials midway between those of the film's equilibria with its two neighbouring solids. In rev-vdW-DF2's tests of this slab with Cl, CO and an adatom, a finer k-mesh than the energies' moved an energy of adsorption by up to 0.02 eV (1.8%), a wider cell (where the site was the same) by 0.03 eV (2.3%), and more held layers by 0.09 eV (7.4%), where the percentages are of those energies' mean size. Its outer atoms shift off their symmetric places, in patterns that lie within 0.02 eV a cell of one another. The film is taken to be this form of the crystal, though it may grow in another, or be amorphous.", "method": "Plane-wave PAW DFT in our DFT code. rev-vdW-DF2 made the structures and vibrations, from starts that learned potentials proposed, and r²SCAN+rVV10, optB88-vdW and RPBE are single points on those structures. optB88-vdW is close kin to rev-vdW-DF2, so their agreement shows little. RPBE has no dispersion, so it binds large fragments too weakly, to the slab and to each other. A star marks what is adsorbed. Energies are electronic, with no zero-point energy unless they say so. PET-MAD ran with D3 dispersion. The slab is Mo32Si80, with its lowest 64 atoms held, in a cell of 1.65 nm² by 27.5 Å, with a dipole correction. Its k-mesh is 2×2 shifted for structures and 2×2 shifted for energies, which are extrapolated from a Gaussian smearing of 0.2 eV. Each energy had a search for lower electronic states. rev-vdW-DF2's also tested for a magnet, and the other methods have spin only where it found one. In a bond or a structure the slab's atoms are marked (s) and the layer's (l), and z is from the slab's highest atom under the layer alone. Atoms count as bonded within 1.22 times the sum of their covalent radii plus 0.1 Å, and hollows of different stacking aren't told apart. Wavenumbers are with the slab held still, so by the reduced mass the stretch of a bond to one of its atoms is too low, by up to about half where that atom is much the lighter. The layer is held still too, so the stretch of a heavy atom's bond to one of its light atoms can be several times too low. The layer's copies are spectators, and whatever the equation names is added to them. Every structure has that same count, which stay whole on the slab but are arranged anew, and its energy is taken against the layer alone, as its own search arranged it, which needn't be the lowest way. What is added can squeeze the spectators into the rest of a small cell, which can cost more than on a wide face at this coverage. Only a metal atom that is added, bare or in a complex, may bond to spectators, and not if one of its ligands is their like. Any other bond to one counts as another species, and so as another step. Whether such a layer would form, or last at a process's temperature, isn't tested here.", "the_layer_alone_in_rev-vdW-DF2": {"copies_by_their_bonds": {"C to 1 Si (×2)": 3}}, "known_errors": ["Against 9 binding energies of H, O and small molecules on Ru, Rh and Ir, derived from measurements, the mean absolute error was 0.33 eV (29% of the mean size) in rev-vdW-DF2, 0.49 (43%) in r²SCAN+rVV10, 0.33 (29%) in optB88-vdW and 0.29 (25%) in RPBE. In rev-vdW-DF2, all of them were too strong. RPBE's error is mostly that of NH₃ and two alkanes, which it binds too weakly or not at all. In rev-vdW-DF2, 7 differences between them of over 0.2 eV (0.61 on average) were 25% off, and 100% had the right sign. So rev-vdW-DF2 missed our pass mark (0.2 eV and 25%, with differences under 50% off and 85% right in sign). Trends between faces are barely tested. No measured case had a halogen, a precursor or a large ligand, or was on Mo or a compound.", "That check is of clean faces. Among spectators only two values were checked, water's binding among O on Ru and CO's barrier to burning among O on Rh (with 0.44 of a layer, against the measured 0.5), and the mean absolute error was 0.18 eV (20% of the mean size) in rev-vdW-DF2, 0.33 (37%) in r²SCAN+rVV10, 0.18 (21%) in optB88-vdW and 0.27 (30%) in RPBE. These are too few for a pass.", "A lower arrangement may exist. A fragment that is no step's reactant has seldom had such a start.", "Of 161 random states and tops on covered faces, a search twice as long from another seed found one lower by over 0.1 eV for 29 (18%), by 1.12 eV at most, and only a higher one for 25. It found one for 1 of the 2 that had none.", "In 14 random cases with no spin in the narrower cells, VASP's r²SCAN+rVV10 gave the saddles' heights over their two ends within 0.008 eV of this program's on average (1.0% of their mean size), and 0.04 eV at worst."], "search": "The learned potential PET-MAD relaxed 112 starts, and then 64 changes to the lowest. The starts brought the free molecule down onto the layer or into a hole in it, or took its poses from the clean face, so a lower form may lie behind a barrier. Some were set aside, as a spectator rose out of contact with the slab (33 starts). Another learned potential relaxed the lowest again. DFT relaxed 4 of the proposed structures.", "reaction": "SiHCl3(g) → SiHCl3*", "its_energy_eV": {"covered": {"rev-vdW-DF2": -0.61, "r²SCAN+rVV10": -0.6, "optB88-vdW": -0.75, "RPBE": 0.24, "range": "0.99 eV, 180% of their mean size (0.15 eV without RPBE)", "signs": "differ, but only by RPBE's"}, "clean": {"rev-vdW-DF2": -0.4, "r²SCAN+rVV10": -0.41, "optB88-vdW": -0.5, "RPBE": 0.22}}, "rise_from_the_clean_face_eV": {"rev-vdW-DF2": -0.21, "r²SCAN+rVV10": -0.19, "optB88-vdW": -0.25, "RPBE": 0.01, "range": "0.26 eV, 158% of their mean size (0.06 eV without RPBE)", "signs": "too near zero to tell"}, "in_rev-vdW-DF2": {"bonded": "it lies clear of the slab", "bonded_on_the_clean_face": "no bond to the slab", "bonds_to_the_slab_Å": "none, and the nearest contact is 2.95 Å", "own_bonds_Å": {"Cl1–Si2": 2.06, "Si2–H3": 1.48, "Si2–Cl4": 2.06, "Si2–Cl5": 2.06}, "bader_charge_e": -0.07, "bader_charges_e": {"Cl1": -0.74, "Si2": 2.77, "H3": -0.63, "Cl4": -0.74, "Cl5": -0.73}, "work_function_eV": {"the_layer_alone": 4.27, "with_it": 4.4}, "wavenumbers_cm-1": "24 29 34 37 43 51 165 165 234 453 550 551 710 725 2226", "to_the_nearest_spectators_Å": ["Cl5–H(l) 3.01", "Cl5–H(l) 3.01", "Cl5–H(l) 4.40"], "structure_Å": "Cl1 0.00 0.00 3.47; Si2 0.46 -1.90 2.82; H3 0.38 -1.97 1.35; Cl4 2.36 -2.36 3.46; Cl5 -0.86 -3.22 3.67; H(l) -0.55 -5.98 2.51; H(l) -3.62 -2.91 2.51; H(l) -4.54 -5.19 2.27"}, "notes": ["Some of the clean face's values are from a cell of another width."], "run_times": ["a search for a fragment's layers with the learned potential PET-MAD (172 atoms): 1,796 s on 16 vCPUs (AMD EPYC).", "anneals by molecular dynamics, and relaxations with a learned potential, and not DFT (148 atoms): 67 s on one shared H100.", "relaxations with a learned potential, and not DFT, 2 runs (148 to 153 atoms): 2 to 3 s each on one shared H100.", "rev-vdW-DF2 relaxation of a slab in our DFT code, 8 runs (148 to 153 atoms): 180 to 818 s each on 16 vCPUs (AMD EPYC, Intel Xeon).", "rev-vdW-DF2 single point on a slab in our DFT code, with a search for lower electronic states, 4 runs (148 to 153 atoms): 74 to 555 s each on 16 vCPUs (AMD EPYC, Intel Xeon).", "a search for a fragment's poses with the learned potential PET-MAD (117 atoms): 545 s on 16 vCPUs (Intel Xeon).", "a search for a fragment's poses among spectators with the learned potential PET-MAD (153 atoms): 870 s on 16 vCPUs (AMD EPYC).", "r²SCAN+rVV10 single point on a slab in our DFT code, with a search for lower electronic states, 2 runs (148 to 153 atoms): 95 to 122 s each on 16 vCPUs (AMD EPYC).", "optB88-vdW single point on a slab in our DFT code, with a search for lower electronic states, 2 runs (148 to 153 atoms): 43 to 57 s each on 16 vCPUs (AMD EPYC).", "RPBE single point on a slab in our DFT code, with a search for lower electronic states, 2 runs (148 to 153 atoms): 35 to 96 s each on 16 vCPUs (AMD EPYC, Intel Xeon).", "rev-vdW-DF2 force constants of an adsorbate by finite differences in our DFT code (153 atoms): 562 s on 16 vCPUs (AMD EPYC)."]}